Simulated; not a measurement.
{"formula": "Na2OsCdH6", "space_group": "P-3m1", "property": "Mössbauer parameters", "of": {"nucleus": "189Os"}, "method": {"name": "r²SCAN", "program": "dft", "known_error": "These runs use's own PAW data, which differ from the ground state's."}, "notes": ["The parameters are for atoms at rest. Velocities are for the γ ray of 36.2 keV. The coupling is eQVzz, for the ground level's tabulated quadrupole moment Q of +860 mb (Stone, IAEA, INDC(NDS)-0833, 2021).", "The isomer shift is against a source of ¹⁸⁹Ir, from the density at the nucleus by a straight line that is fitted to the measured shifts of 5 sites. So few sites, none of them in an alloy, make the known error itself unsure, and three of them are complex ions, which we calculated in salts of our own choice. We haven't compared this nucleus's calculated couplings with measured ones.", "Spin–orbit coupling is left out, which can move the gradients at and beside Os. In our tests it moved some heavy elements' by next to nothing, and Bi's in Bi₂Se₃ by over half.", "The remaining notes are on the crystal's structure and ground state.", "The gap in r²SCAN is typically 20 to 30% too narrow, by our tests."], "values": {"sites": {"Os": {"isomer_shift_mm_per_s": 0.49, "quadrupole_coupling_mm_per_s": 14.17, "Vzz_1e21_V_per_m2": 19.9, "asymmetry": 0, "Vzz_axis": "along c"}}}, "structure": {"cell": {"a": 5.357, "c": 5.255}, "sites": [["Na", "2d", "1/3", "2/3", 0.1306], ["Os", "1a", 0, 0, 0], ["Cd", "1b", 0, 0, 0.5], ["H", "6i", 0.156, 0.844, 0.8259]], "relaxed_in": "r²SCAN", "starting_structure": "a calculated one from the Alexandria database"}, "ground_state": {"method": "r²SCAN", "program": "dft", "energy_above_hull_meV_per_atom": 33, "magnetic_order": "none"}, "notes_on_the_results": {"notes": ["By Löwdin's projections in the DFT code, Os's d orbitals hold 7.57 electrons, and dxy + dx²−y² − (dxz + dyz)/2 − dz² is +0.15, with z along the axis of Vzz. These counts move charge from anions to cations, so they compare only between sites with like neighbours, and to about 0.03 electron. A positive imbalance makes Vzz more positive, but uneven p orbitals, which aren't counted, often outweigh it."]}, "run_times": {"this_property": ["r²SCAN single point with electric field gradients (10 atoms, 336 k-points): 28 s on 4 vCPUs (Intel Xeon).", "r²SCAN single point (10 atoms, 336 k-points): 11 s on 4 vCPUs (Intel Xeon).", "Together these used 2.6 vCPU-minutes."]}}